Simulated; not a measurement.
{"formula": "AuAsS", "space_group": "Pca2_1", "property": "quasiparticle band gap", "method": {"name": "G₀W₀ from r²SCAN with the DFT code's correction for the incomplete basis, without phonons or spin–orbit coupling, but for the values that name the coupling", "program": "The DFT code, with the basis correction from", "known_error": "In our one test on a compound of Au, G₀W₀ from r²SCAN with the basis correction and the self-energy's diagonal alone lay 0.20 eV below one measured optical gap (8%), which an exciton can lower. Spin–orbit coupling was included in that test."}, "notes": ["For the gap with spin–orbit coupling, each band edge is moved as the coupling moves it in r²SCAN.", "Coordinates of k are in the reciprocal axes of the conventional cell."], "structure": {"cell": {"a": 7.948, "b": 5.825, "c": 5.666}, "sites": [["Au", "4a", 0.0016, 0.2494, 0], ["As", "4a", 0.0988, 0.1393, 0.4011], ["S", "4a", 0.0871, 0.6406, 0.1033]], "relaxed_in": "r²SCAN+rVV10", "starting_structure": "a calculated one from the Alexandria database"}, "values": {"band_gap_eV": 0.85, "gap_type": "indirect", "valence_top_at": "near k = (0, 0, 0.29)", "conduction_bottom_at": "near k = (0, 0.5, 0.31)", "least_direct_gap_eV": 1.14, "least_direct_gap_at": "near k = (0, 0.41, 0.3)", "numerical_error_eV": 0.25, "quasiparticle_weight_at_valence_top": 0.75, "quasiparticle_weight_at_conduction_bottom": 0.77, "gap_between_the_same_states_in_r²SCAN_eV": 0.54, "gap_between_the_same_states_with_bare_exchange_eV": 4.6, "band_gap_with_spin_orbit_eV": 0.84, "least_direct_gap_with_spin_orbit_eV": 1.05}, "ground_state": {"method": "r²SCAN+rVV10", "program": "dft", "energy_above_hull_meV_per_atom": 5, "band_gap_eV": 0.52, "band_gap_with_spin_orbit_eV": 0.52, "magnetic_order": "none"}, "notes_on_the_results": {"notes": ["G₀W₀ starts from r²SCAN without rVV10, whose gap on this structure is 0.54 eV.", "On 64 k-points, with the screening and the empty bands cut off at 100 eV, G₀W₀'s gap is an unconverged 0.88 eV between the final edge states. Extrapolating the mesh, from 27 and 64 points, changes that by +0.01 eV. The DFT code's own correction for the incomplete basis, taken from two further runs on that finer mesh, one without it and one with it and with the program's own choice of bands and screening cutoff, changes it by −0.04 eV. An edge lies between the mesh's points, where the correction is interpolated. The numerical error is about ±0.25 eV, mostly from the basis. The basis's share of that error isn't measured for this crystal, but is taken as 40% of the correction, and at least 0.25 eV.", "The compact d levels of Au converge very slowly with the basis in GW, so where they form a band edge, the gap rests on the DFT code's correction for that basis, and may be off by a few tenths of an eV. Its accuracy isn't established for Au, where the error may be larger.", "Spin–orbit coupling changes r²SCAN's gap by under 0.02 eV.", "As is usual, this G₀W₀ takes only the self-energy's diagonal, and linearises the quasiparticle equation. The weights Z are from the runs without the basis correction.", "The DFT code gives the quasiparticle levels and their correction for the basis, and our own scripts extrapolate them in k-points and interpolate them onto a denser mesh of k-points."]}, "run_times": {"this_property": ["G₀W₀@r²SCAN quasiparticle energies with their ground state (12 atoms, 3×3×3 k-mesh, 676 bands, 100 eV screening cutoff): 23 s on 16 vCPUs (AMD EPYC).", "G₀W₀@r²SCAN quasiparticle energies with their ground state (12 atoms, 64 k-points, 676 bands, 100 eV screening cutoff): 31 s on 60 vCPUs (AMD EPYC).", "r²SCAN+rVV10 single point with band energies, 2 runs (12 atoms, 96 k-points): 24 s (bands at 5 k-points) and 37 s (bands at 20 k-points) on 4 vCPUs.", "G₀W₀@r²SCAN quasiparticle energies without the basis correction, with their ground state (12 atoms, 64 k-points, 676 bands, 100 eV screening cutoff): 19 min on 4 vCPUs (Intel Xeon).", "G₀W₀@r²SCAN quasiparticle energies with the basis correction, with their ground state (12 atoms, 64 k-points, 430 bands, 100 eV screening cutoff): 6.8 min on 4 vCPUs (Intel Xeon).", "r²SCAN single point, 2 runs (12 atoms): 13 s (36 k-points) and 23 s (150 k-points) on 4 vCPUs (AMD EPYC).", "r²SCAN single point with band energies (12 atoms, 96 k-points, bands at 116 k-points): 12 s on 16 vCPUs (AMD EPYC).", "r²SCAN single point with band energies, 5 runs (12 atoms, 96 k-points): from 18 s (bands at 10 k-points) to 25 s (bands at 22 k-points) on 4 vCPUs (AMD EPYC), summing to 99 s.", "r²SCAN+SOC single point with band energies (12 atoms, 72 k-points, with a search for the band edges over many further k-points): 26 s on 16 vCPUs (AMD EPYC).", "r²SCAN single point with band energies (12 atoms, 96 k-points, bands at 5 k-points): 8 s on 16 vCPUs (AMD EPYC).", "Together these used 2.7 vCPU-hours."]}}